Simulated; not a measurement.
{"formula": "Ga2SbAs", "space_group": "P-4m2", "property": "core-level shift in X-ray photoemission", "of": {"line": "Ga 2p", "reference": "gallium, in space group 64"}, "method": {"name": "r²SCAN without spin–orbit coupling, with a core electron taken out of one atom in a supercell of 32 atoms, and the valence electrons relaxed (ΔSCF). Our own script subtracts the reference crystal's result", "program": "VASP 6.6.1, with our DFT code and pydefect 0.10.1 for a charged supercell's images", "known_error": "In our tests on 31 lines of mostly covalent crystals with a gap and no oxygen or halogen, it missed the measured shifts by 0.3 eV on average, usually too high, and by about 0.9 in diamond, AlN and ZnS, while in ionic oxides most shifts were about 1 eV too high."}, "notes": ["The hole leaves the supercell charged. The screening part includes a correction of +0.16 eV for its periodic images, with the electrons' permittivity of 14.2 to 14.4 that our DFT code gives in r²SCAN.", "Counted from the valence band's top, as the known error's measurements of such crystals are too, a shift tells as much of that top as of the atom's charge. Counted from the Fermi level, as most spectra are, the line would lie higher by up to that top's real distance from the conduction band. The top is r²SCAN's, whose error differs between kinds of state, so a small shift between two crystals with unlike tops may be the functional's.", "If the valence band's top is mainly of the p states of Sb, spin–orbit coupling would raise it, and the shift with it, by tenths of an eV.", "A positive shift is a higher binding energy than the reference's. The initial-state part is from the level's depth in the ground state, and the screening part is positive where the hole is screened less well than in the reference. Satellites, vibrations and surfaces are left out.", "The level's depth is from the crystal's own cell, and the screening part from two runs of the supercell with the same settings, with the hole and without. There the hole's atom is a species of its own, and the others may have softer PAW files.", "The reference was calculated at its measured structure.", "The remaining notes are on the crystal's structure and ground state.", "The ground state's two gaps alone don't show whether spin–orbit coupling has inverted the bands.", "With spin–orbit coupling a gap in r²SCAN+rVV10 is usually too narrow, unless the bands are inverted, so it needn't be nearer the real one than the gap without."], "caution": "The crystal's structure or ground state is in some doubt; see the notes after the results.", "values": {"binding_energy_from_the_valence_band_top_eV": 1116.83, "binding_energy_shift_eV": 0.43, "initial_state_part_eV": -0.02, "screening_part_eV": 0.45, "counted_from": "the valence band's top", "reference_counted_from": "the Fermi level"}, "structure": {"cell": {"a": 4.157, "c": 5.88}, "sites": [["Ga", "2g", 0, 0.5, 0.2672], ["Sb", "1a", 0, 0, 0], ["As", "1c", 0.5, 0.5, 0.5]], "relaxed_in": "r²SCAN+rVV10", "starting_structure": "an ordered model of a disordered alloy, made by putting other elements into a structure from the Materials Project or the Crystallography Open Database and relaxing it with the learned potential PET-OMat"}, "ground_state": {"method": "r²SCAN+rVV10", "program": "our DFT code", "energy_above_hull_meV_per_atom": 35, "magnetic_order": "none"}, "notes_on_the_results": {"notes": ["The remaining notes are on the crystal's structure and ground state.", "In r²SCAN+rVV10, a gap as narrow as this crystal's is often half the real one, or less."]}, "run_times": {"this_property": ["Our DFT code, r²SCAN DFPT permittivity and Born charges with their ground state (4 atoms, 294 k-points, 2,816-point k-mesh for the density and further k-points of its own for the field's response): 2.5 min on 4 vCPUs (AMD EPYC).", "pydefect, image-charge correction: 2 s on 4 vCPUs (AMD EPYC).", "Its runs, timed or not, include those on its reference."]}}